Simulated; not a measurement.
{"formula": "CaIr2Ge2", "space_group": "P4/nmm", "property": "Bader charges", "method": {"name": "r²SCAN, with Bader's analysis of the density", "program": "our DFT code", "known_error": "In our tests on over 100 crystals, our DFT code's and VASP's mean charges of an element differed by 0.01 e in the median, and by about 0.3 e at most, in perchlorates, where our DFT code's match a calculation with all the electrons."}, "notes": ["Sites are numbered by element in the order of the structure's list, and are given only where an element's atoms differ by 0.05 e or more.", "A Bader charge is not an oxidation state: in a salt it's usually smaller, and in an alloy it also counts how the atoms share the space.", "Our own script averages the atoms' charges, and gives any maximum of the density on a bond between two like atoms of a non-metal or metalloid to those atoms.", "Electrons between the atoms, as in an electride, count as an atom's unless the density has a maximum there.", "The values leave out spin–orbit coupling."], "caution": "The crystal's structure or ground state is in some doubt; see the notes after the results.", "structure": {"origin_choice": 2, "cell": {"a": 4.202, "c": 10.18}, "sites": [["Ca", "2c", 0.25, 0.25, 0.2479], ["Ir", "2a", 0.75, 0.25, 0], ["Ir", "2c", 0.25, 0.25, 0.6289], ["Ge", "2b", 0.75, 0.25, 0.5], ["Ge", "2c", 0.25, 0.25, 0.871]], "relaxed_in": "r²SCAN", "starting_structure": "a calculated one from the Alexandria database"}, "values": {"mean_charges_e": {"Ca": 1.45, "Ir": -1.09, "Ge": 0.36}, "charges_of_unlike_sites_e": {"Ir1": -0.86, "Ir2": -1.31, "Ge1": 0.42, "Ge2": 0.31}, "mean_basin_volumes_Å3": {"Ca": 13.0, "Ir": 23.3, "Ge": 15.2}}, "ground_state": {"method": "r²SCAN", "program": "our DFT code", "energy_above_hull_meV_per_atom": 41, "magnetic_order": "none"}, "notes_on_the_results": {"notes": ["The remaining notes are on the crystal's structure and ground state.", "The crystal lies 41 meV per atom above another structure of this formula, one from the Materials Project in space group I4/mmm."]}, "run_times": {"this_property": ["Our DFT code, r²SCAN single point with Bader charges (10 atoms, 486 k-points): 64 s on 4 vCPUs (Intel Xeon)."]}}